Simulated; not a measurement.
{"formula": "YPt4Zn2Al", "space_group": "R-3m", "property": "orbital make-up of the electronic states", "method": {"name": "r²SCAN, with Löwdin's projections of the states", "program": "our DFT code", "known_error": "In our tests on 61 crystals, our DFT code and VASP agreed within 0.05 eV on a centre and 1 point on a share nine times in ten, but another choice of orbitals often changes a share by 10 to 60% of itself, and typically moves a centre by 0.1 eV, or by 0.3 for an early metal's d and 0.7 for a metal's p."}, "notes": ["Our DFT code projects the states on free atoms' orbitals, made orthogonal by Löwdin's method, and our own script averages over energy, so counts and shares are approximate.", "A shell's centre is the mean energy of the middle 80% of its filled states, over all its element's atoms, and its marks are the means around their 10% and 90% points. Its count includes its share of the bonds, so a formally empty shell has one too.", "In our tests against measurement (in arXiv:1505.05245 and arXiv:2007.11150), r²SCAN put the d states of Zn and Cd 1.6 to 3.2 eV too high.", "Energies are from the Fermi level, and states are counted down to −12 eV, or −17 for Y 4d, Zn 3d and Al 3p. A shell may have gaps between its marks, so its centre is a mean and needn't be a level. Weight in a distant band can pull a mark far out, and the centre too.", "Densities of states are of both spins, and are converged to about 5%, except beside narrow peaks and in dips. Those at the Fermi level are averaged over about 0.1 eV, so beside a steep edge they take in its tail.", "The d shell of Y is wide enough to take in part of the neighbours' states, so its weight in the filled states and at the Fermi level can be too high.", "These states are calculated without spin–orbit coupling, which would split Pt 5d."], "caution": "Some of these results are doubtful; see the notes after them.", "structure": {"cell": {"a": 4.326, "c": 24.384}, "sites": [["Y", "3a", 0, 0, 0], ["Pt", "6c", 0, 0, 0.1328], ["Pt", "6c", 0, 0, 0.4001], ["Zn", "6c", 0, 0, 0.2469], ["Al", "3b", 0, 0, 0.5]], "relaxed_in": "r²SCAN", "starting_structure": "a calculated one from the Alexandria database"}, "values": {"filled_shells": {"Y 4d": {"electrons_per_atom": 2.1, "centre_eV": -2.77, "lower_mark_eV": -5.9, "upper_mark_eV": -0.4}, "Pt 5d": {"electrons_per_atom": 9.2, "centre_eV": -3.46, "lower_mark_eV": -5.7, "upper_mark_eV": -1.8}, "Zn 3d": {"electrons_per_atom": 10.0, "centre_eV": -7.32, "lower_mark_eV": -7.6, "upper_mark_eV": -6.2}, "Al 3p": {"electrons_per_atom": 2.4, "centre_eV": -4.95, "lower_mark_eV": -8.0, "upper_mark_eV": -1.0}}, "states_at_the_fermi_level_per_eV_per_atom": 0.39, "mean_states_per_eV_per_atom_in_ranges_from_the_fermi_level": {"−1.5 to 0 eV": 0.41, "−0.3 to 0 eV": 0.44, "0 to 0.3 eV": 0.38, "0 to 1.5 eV": 0.32}, "shares_at_the_fermi_level_percent": {"Pt 5d": 28, "Y 4d": 19, "Al 3p": 9, "Zn 3d": 1, "the rest": 44}, "states_at_the_fermi_level_per_eV_per_atom_of_its_element": {"Y 4d": 0.59, "Pt 5d": 0.22, "Zn 3d": 0.014, "Al 3p": 0.27}}, "ground_state": {"method": "r²SCAN", "program": "our DFT code", "energy_above_hull_meV_per_atom": 73, "magnetic_order": "none"}, "notes_on_the_results": {"notes": ["Within 1.5 eV of the Fermi level the density of states, per eV and atom and averaged over about 0.1 eV, is highest (0.58) at −1.40 eV. Within 1.5 eV of the Fermi level it is lowest (0.21) at +0.90 eV.", "The rest of the states lies in shells that aren't named, such as most elements' outer s, or in no orbital, as between the atoms. At the Fermi level it is so large that the named shells are a poor description. Most metals' empty p shells aren't projected on, so their neighbours' counts and shares take in part of that weight."]}, "run_times": {"this_property": ["Our DFT code, r²SCAN single point with density of states (8 atoms, 10×10×10 k-mesh, 18×18×18 k-mesh for the density of states): 29 s on 16 vCPUs (AMD EPYC)."]}}